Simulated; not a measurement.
{"formula": "SmAuSb2", "space_group": "P4/nmm", "property": "electron–phonon coupling and superconductivity", "method": {"name": "Harmonic phonons and their coupling to the electrons by linear response in r²SCAN, without spin–orbit coupling, and then the isotropic Eliashberg equations, with an assumed μ* of 0.13, the conventional value (arXiv:cond-mat/9604124), which we take at the phonons' root mean square energy", "program": "our DFT code", "known_error": "In our tests on 39 superconductors it gave 0.3 to 5.5 times the measured transition temperature, and typically 1.3 times, on 20 its λ was typically 1.5 times the value inferred from experiment, and a few metals that hardly superconduct, or don't, got transitions of up to 12 K, but no crystal in those tests has 4f moments."}, "notes": ["The mesh of phonons stands for a supercell 12 Å wide. The electrons' smearing of 0.4 eV, with which the phonons were calculated, can hide a weak charge-density wave. For the sums over the Fermi surface, the phonons and their coupling were interpolated onto a much denser mesh.", "Our own script gets the gap at 0 K, which is Δ and not 2Δ, from the isotropic transition by Mitrović's fit, the coherence length from that gap, and the penetration depth from λ and the plasma energy, as means over directions for a crystal without defects.", "The remaining notes are on the crystal's structure and ground state.", "Sm is calculated as trivalent, with its 4f electrons held in the core, so their moment and levels are left out. Its PAW file is pslibrary's, regenerated with an added f projector that was set by agreement with VASP.", "The ground state's values with spin–orbit coupling are our DFT code's without it, plus the changes that VASP finds in r²SCAN, since our DFT code can't add it with our PAW files that hold 4f electrons in the core."], "caution": "Some of these results are doubtful; see the notes after them.", "structure": {"origin_choice": 2, "cell": {"a": 4.365, "c": 10.275}, "sites": [["Sm", "2c", 0.25, 0.25, 0.2568], ["Au", "2a", 0.75, 0.25, 0], ["Sb", "2b", 0.75, 0.25, 0.5], ["Sb", "2c", 0.25, 0.25, 0.8219]], "relaxed_in": "r²SCAN+rVV10", "starting_structure": "a calculated one from the Materials Project"}, "values": {"electron_phonon_coupling_lambda": 0.5, "lambda_by_the_element_that_moves": {"Sm": 0.13, "Au": 0.13, "Sb": 0.24}, "three_lowest_branches_share_of_lambda_percent": 17, "most_strongly_coupled_share_of_the_zone_that_gives_half_of_lambda_percent": 37, "superconducting_temperature_without_4f_moments_K": 0.69, "superconducting_temperature_at_other_mu_star_without_4f_moments_K": {"0.10": 1.2, "0.16": 0.35}, "superconducting_temperature_anisotropic_without_4f_moments_K": 0.87, "superconducting_temperature_by_mcmillans_formula_without_4f_moments_K": 0.81, "superconducting_temperature_by_allen_and_dynes_formula_without_4f_moments_K": 0.83, "superconducting_gap_without_4f_moments_meV": 0.1, "london_penetration_depth_without_4f_moments_nm": 49, "coherence_length_without_4f_moments_nm": 1100, "sommerfeld_coefficient_with_phonon_enhancement_mJ_per_K2_per_mol_of_formula_units": 5.2, "states_of_both_spins_at_fermi_level_per_eV_per_atom": 0.37, "plasma_energy_eV": 4.9, "root_mean_square_fermi_speed_1e6_m_per_s": 0.79, "coupling_weighted_logarithmic_mean_phonon_energy_meV": 9.3, "coupling_weighted_root_mean_square_phonon_energy_meV": 12, "lambda_times_mean_square_phonon_energy_meV2": 66, "phonon_energy_below_which_half_of_lambda_lies_meV": 11, "highest_phonon_energy_meV": 19}, "ground_state": {"method": "r²SCAN+rVV10", "program": "our DFT code", "energy_above_hull_meV_per_atom": 41, "magnetic_order_without_4f_moments": "none"}, "notes_on_the_results": {"notes": ["The values aren't for the structure given, but for the one to which it relaxes again in r²SCAN without dispersion forces, where its volume is 1.7% larger.", "The density of states is averaged over much less than 0.1 eV, and a mean over that range differs from it.", "The anisotropic transition temperature is from equations that let the gap vary over the Fermi surface, and follow the density of states away from the Fermi level. At a quarter of that temperature, the middle 90% of the states at the Fermi level have gaps of 0.091 to 0.170 meV, a spread of 64% of their mean. With a transition under 1 K, that spread is unsure, and isn't among the values.", "With an eighth of the points on the mesh for the Fermi surface, λ comes out within 1%, and the transition within 0.1 K. The full mesh's density of states is within 3% of the converged one. The phonons' own mesh wasn't refined. At q = (0, 0, 0.5), q = (0.5, 0, 0.5) and q = (0.5, 0.5, 0.5) in the reciprocal axes of the cell that is given, where a distortion would double the primitive cell, the phonons are merely interpolated, so an instability there could be missed.", "The Fermi level lies on a narrow peak, where the density of states is 29% above its mean over about 0.2 eV either way. The smeared phonons don't feel that peak, and scattering would wash it out, so λ may be too high. The 4f moments of Sm, which would break the pairs and could remove any transition, are left out. Spin–orbit coupling is left out, which may matter with Au.", "The remaining notes are on the crystal's structure and ground state.", "Only estimates put some other structures of this formula higher, so one may still be lower. They rest on stored DFT results in VASP's r²SCAN, shifted by a fit to the scale of our DFT code's r²SCAN+rVV10. Only the shift depends on structures that a learned potential relaxed."]}, "run_times": {"this_property": ["Our DFT code, r²SCAN single point, 2 runs (8 atoms): 11 s (64 k-points) and 21 s (432 k-points) on 4 vCPUs (Intel Xeon).", "Our DFT code, r²SCAN relaxation (8 atoms, 196 k-points, 5 steps): 25 s on 4 vCPUs (Intel Xeon).", "Our DFT code, r²SCAN DFPT electron–phonon coupling with its ground state, Boltzmann resistivity and Eliashberg equations (8 atoms, 216 k-points, 8-point q-mesh, 4,096-point fine k- and q-mesh): 26 min on 60 vCPUs (Intel Xeon).", "Together these used 26 vCPU-hours."]}}